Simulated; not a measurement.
{"material": "amorphous Ta₀.₉Zr₀.₁O₂.₄₅ on GaN", "family": "amorphous insulators on GaN and silicon carbide", "design": {"channel": "GaN", "host": "Ta", "guest": "Zr", "share": 0.1, "nitrogen": 0}, "what": "one periodic stack of amorphous Ta₀.₉Zr₀.₁O₂.₄₅ and GaN(0001), with two interfaces", "formula": "Ga120Ta26Zr3H18N120O80", "method": "Quenched from the melt with the learned potential PET-MAD, and partly relaxed in r²SCAN with the channel's inner planes held. The barriers use this stack's line-up, HSE06 edges for the channel, and dielectric-dependent PBE0 edges for the vibrating glass. The channel is two mirrored halves, whose backs are capped with hydrogen and face each other across a gap.", "check_against_measurements": {"summary": "Barriers for holes were compared with 18 photoemission values from three groups, mostly of simple oxides on GaN. A change of insulator within one group's values was 0.63 eV off, against 1.03 eV for predicting no change, but among the metal oxides alone it was hardly better than predicting no change. Barriers for electrons failed the same check (1.6 eV off, no better than no change), and oxynitrides, the interface's own dipole and the other properties are unchecked.", "properties": {"barrier for holes": {"bar": "missed, with an error in a change of 0.63 eV, where 0.5 was allowed and predicting no change gives 1.03", "least_change_taken_as_resolved": "0.65 eV"}}, "failed": {"barrier for electrons": "an error in a change of 1.63 eV, against a bar of 0.50 and 1.60 for predicting no change"}}, "known_limit": "Against 12 measured cases on GaN and SiC, ten of this method's conduction edges were within about 0.8 eV, as often high as low. MgO's was about 3 eV too low, and that of an oxide of Al and Ti 1.5 eV too high. So a change in the barrier for electrons between insulators was no better than predicting none.", "caveats": ["By our own rule, a cell is partly crystallised if its cations' strongest Bragg peak is over half a perfect crystal's. Glassy ones have 0.15 to 0.4 of it, and some lie between.", "The hybrid's gaps of these glasses can miss those of real films by about 2 eV either way. Silica's is 9.9 eV against a measured 8.9 (Afanas'ev and Stesmans, 2000), and MgO's barriers on GaN are 2.3 eV for holes and 0.1 for electrons, against a measured 1.2 and 2.8 (Supardan and colleagues, 2019)."], "against_photoemission": "This very pair wasn't compared. In the check's Ta₂O₅ on GaN, the insulator's conduction edge over the channel's valence edge is 0.78 eV above one group's measured value, and the barrier for holes is 0.44 eV above one group's measured value. This design may miss by another amount.", "quench_ps": 13.8, "partly_crystallised": false, "strongest_bragg_peak_of_the_cations": 0.299, "barriers_ev": {"electrons": 1.054, "holes": 1.415}, "r2scan_gap_at_one_k_point_ev": 2.252, "largest_force_left_ev_angstrom": 0.07, "structure_from_learned_potential": {"lattice_angstrom": [[9.567, 5.524, 0.0], [-9.567, 5.524, 0.0], [0.0, 0.0, 46.588]], "sites_fractional": [["Ga", 0.9972, 0.5012, 0.6039], ["Ga", 0.1658, 0.8357, 0.6014], ["Ga", 0.0042, 0.001, 0.6039], ["Ga", 0.1645, 0.3314, 0.6044], ["Ga", 0.3284, 0.6617, 0.6003], ["Ga", 0.3394, 0.1744, 0.605], ["Ga", 0.5, 0.5054, 0.602], ["Ga", 0.6663, 0.8356, 0.6018], ["Ga", 0.4963, 0.997, 0.5997], ["Ga", 0.668, 0.3338, 0.5987], ["Ga", 0.8335, 0.668, 0.6006], ["Ga", 0.837, 0.1671, 0.6001], ["N", 0.1638, 0.6669, 0.5888], ["N", 0.3332, 0.0051, 0.5887], ["N", 0.17, 0.1686, 0.5897], ["N", 0.3297, 0.4941, 0.5881], ["N", 0.4969, 0.8307, 0.5876], ["N", 0.5028, 0.3392, 0.5884], ["N", 0.6664, 0.6696, 0.5882], ["N", 0.8363, 0.9993, 0.589], ["N", 0.6673, 0.1652, 0.5873], ["N", 0.8335, 0.5003, 0.5874], ["N", 0.9995, 0.8353, 0.5878], ["N", 0.002, 0.3371, 0.5891], ["Ga", 0.1658, 0.6665, 0.5467], ["Ga", 0.3329, 0.0014, 0.5467], ["Ga", 0.1674, 0.1672, 0.5476], ["Ga", 0.3324, 0.4981, 0.5465], ["Ga", 0.4997, 0.8327, 0.546], ["Ga", 0.4993, 0.3338, 0.5465], ["Ga", 0.6665, 0.6667, 0.5464], ["Ga", 0.8343, 0.9993, 0.5467], ["Ga", 0.6669, 0.1663, 0.5457], ["Ga", 0.8342, 0.5004, 0.546], ["Ga", 0.0, 0.8343, 0.5464], ["Ga", 0.0014, 0.3349, 0.547], ["N", 0.0, 0.5, 0.5328], ["N", 0.1667, 0.8333, 0.5328], ["N", 0.0, 0.0, 0.5328], ["N", 0.1667, 0.3333, 0.5328], ["N", 0.3333, 0.6667, 0.5328], ["N", 0.3333, 0.1667, 0.5328], ["N", 0.5, 0.5, 0.5328], ["N", 0.6667, 0.8333, 0.5328], ["N", 0.5, 0.0, 0.5328], ["N", 0.6667, 0.3333, 0.5328], ["N", 0.8333, 0.6667, 0.5328], ["N", 0.8333, 0.1667, 0.5328], ["Ga", 0.0, 0.5, 0.4908], ["Ga", 0.1667, 0.8333, 0.4908], ["Ga", 0.0, 0.0, 0.4908], ["Ga", 0.1667, 0.3333, 0.4908], ["Ga", 0.3333, 0.6667, 0.4908], ["Ga", 0.3333, 0.1667, 0.4908], ["Ga", 0.5, 0.5, 0.4908], ["Ga", 0.6667, 0.8333, 0.4908], ["Ga", 0.5, 0.0, 0.4908], ["Ga", 0.6667, 0.3333, 0.4908], ["Ga", 0.8333, 0.6667, 0.4908], ["Ga", 0.8333, 0.1667, 0.4908], ["N", 0.1667, 0.6667, 0.477], ["N", 0.3333, 1.0, 0.477], ["N", 0.1667, 0.1667, 0.477], ["N", 0.3333, 0.5, 0.477], ["N", 0.5, 0.8333, 0.477], ["N", 0.5, 0.3333, 0.477], ["N", 0.6667, 0.6667, 0.477], ["N", 0.8333, 1.0, 0.477], ["N", 0.6667, 0.1667, 0.477], ["N", 0.8333, 0.5, 0.477], ["N", 0.0, 0.8333, 0.477], ["N", 1.0, 0.3333, 0.477], ["Ga", 0.1667, 0.6667, 0.435], ["Ga", 0.3333, 1.0, 0.435], ["Ga", 0.1667, 0.1667, 0.435], ["Ga", 0.3333, 0.5, 0.435], ["Ga", 0.5, 0.8333, 0.435], ["Ga", 0.5, 0.3333, 0.435], ["Ga", 0.6667, 0.6667, 0.435], ["Ga", 0.8333, 1.0, 0.435], ["Ga", 0.6667, 0.1667, 0.435], ["Ga", 0.8333, 0.5, 0.435], ["Ga", 0.0, 0.8333, 0.435], ["Ga", 1.0, 0.3333, 0.435], ["N", 0.0, 0.5, 0.4213], ["N", 0.1667, 0.8333, 0.4213], ["N", 0.0, 0.0, 0.4213], ["N", 0.1667, 0.3333, 0.4213], ["N", 0.3333, 0.6667, 0.4213], ["N", 0.3333, 0.1667, 0.4213], ["N", 0.5, 0.5, 0.4213], ["N", 0.6667, 0.8333, 0.4213], ["N", 0.5, 0.0, 0.4213], ["N", 0.6667, 0.3333, 0.4213], ["N", 0.8333, 0.6667, 0.4213], ["N", 0.8333, 0.1667, 0.4213], ["Ga", 0.0, 0.5, 0.3793], ["Ga", 0.1667, 0.8333, 0.3793], ["Ga", 0.0, 0.0, 0.3793], ["Ga", 0.1667, 0.3333, 0.3793], ["Ga", 0.3333, 0.6667, 0.3793], ["Ga", 0.3333, 0.1667, 0.3793], ["Ga", 0.5, 0.5, 0.3793], ["Ga", 0.6667, 0.8333, 0.3793], ["Ga", 0.5, 0.0, 0.3793], ["Ga", 0.6667, 0.3333, 0.3793], ["Ga", 0.8333, 0.6667, 0.3793], ["Ga", 0.8333, 0.1667, 0.3793], ["N", 0.1667, 0.6667, 0.3655], ["N", 0.3333, 1.0, 0.3655], ["N", 0.1667, 0.1667, 0.3655], ["N", 0.3333, 0.5, 0.3655], ["N", 0.5, 0.8333, 0.3655], ["N", 0.5, 0.3333, 0.3655], ["N", 0.6667, 0.6667, 0.3655], ["N", 0.8333, 1.0, 0.3655], ["N", 0.6667, 0.1667, 0.3655], ["N", 0.8333, 0.5, 0.3655], ["N", 0.0, 0.8333, 0.3655], ["N", 1.0, 0.3333, 0.3655], ["H", 0.3333, 1.0, 0.3436], ["H", 0.1667, 0.1667, 0.3436], ["H", 0.3333, 0.5, 0.3436], ["H", 0.5, 0.8333, 0.3436], ["H", 0.6667, 0.6667, 0.3436], ["H", 0.6667, 0.1667, 0.3436], ["H", 0.8333, 0.5, 0.3436], ["H", 0.0, 0.8333, 0.3436], ["H", 1.0, 0.3333, 0.3436], ["Ga", 0.9965, 0.4993, 0.0005], ["Ga", 0.1655, 0.8328, 0.9998], ["Ga", 0.9943, 0.9999, 0.9991], ["Ga", 0.1615, 0.3316, 0.0001], ["Ga", 0.3318, 0.6672, 0.9988], ["Ga", 0.3306, 0.1654, 0.0025], ["Ga", 0.4961, 0.497, 0.9974], ["Ga", 0.6609, 0.8311, 0.0001], ["Ga", 0.4965, 0.9975, 0.0017], ["Ga", 0.6644, 0.3334, 0.001], ["Ga", 0.8305, 0.6682, 0.0007], ["Ga", 0.8298, 0.1676, 0.0015], ["N", 0.1641, 0.6647, 0.0135], ["N", 0.3297, 0.9977, 0.0151], ["N", 0.1618, 0.1644, 0.0136], ["N", 0.3306, 0.499, 0.012], ["N", 0.4966, 0.8313, 0.0143], ["N", 0.4985, 0.3353, 0.0141], ["N", 0.66, 0.6626, 0.0135], ["N", 0.8289, 0.9989, 0.014], ["N", 0.6626, 0.1656, 0.0146], ["N", 0.8302, 0.5018, 0.014], ["N", 0.0, 0.8361, 0.0132], ["N", 0.998, 0.3344, 0.0147], ["Ga", 0.1667, 0.6664, 0.0553], ["Ga", 0.3328, 0.9993, 0.0562], ["Ga", 0.1654, 0.166, 0.0556], ["Ga", 0.3336, 0.5002, 0.0547], ["Ga", 0.4997, 0.8328, 0.0558], ["Ga", 0.5004, 0.3347, 0.0557], ["Ga", 0.6652, 0.6655, 0.0553], ["Ga", 0.8328, 0.9996, 0.0556], ["Ga", 0.6662, 0.1665, 0.0561], ["Ga", 0.8332, 0.5004, 0.0557], ["Ga", 0.0006, 0.8343, 0.0553], ["Ga", 0.0001, 0.3338, 0.056], ["N", 0.0, 0.5, 0.0695], ["N", 0.1667, 0.8333, 0.0695], ["N", 0.0, 0.0, 0.0695], ["N", 0.1667, 0.3333, 0.0695], ["N", 0.3333, 0.6667, 0.0695], ["N", 0.3333, 0.1667, 0.0695], ["N", 0.5, 0.5, 0.0695], ["N", 0.6667, 0.8333, 0.0695], ["N", 0.5, 0.0, 0.0695], ["N", 0.6667, 0.3333, 0.0695], ["N", 0.8333, 0.6667, 0.0695], ["N", 0.8333, 0.1667, 0.0695], ["Ga", 0.0, 0.5, 0.1115], ["Ga", 0.1667, 0.8333, 0.1115], ["Ga", 0.0, 0.0, 0.1115], ["Ga", 0.1667, 0.3333, 0.1115], ["Ga", 0.3333, 0.6667, 0.1115], ["Ga", 0.3333, 0.1667, 0.1115], ["Ga", 0.5, 0.5, 0.1115], ["Ga", 0.6667, 0.8333, 0.1115], ["Ga", 0.5, 0.0, 0.1115], ["Ga", 0.6667, 0.3333, 0.1115], ["Ga", 0.8333, 0.6667, 0.1115], ["Ga", 0.8333, 0.1667, 0.1115], ["N", 0.1667, 0.6667, 0.1252], ["N", 0.3333, 1.0, 0.1252], ["N", 0.1667, 0.1667, 0.1252], ["N", 0.3333, 0.5, 0.1252], ["N", 0.5, 0.8333, 0.1252], ["N", 0.5, 0.3333, 0.1252], ["N", 0.6667, 0.6667, 0.1252], ["N", 0.8333, 1.0, 0.1252], ["N", 0.6667, 0.1667, 0.1252], ["N", 0.8333, 0.5, 0.1252], ["N", 0.0, 0.8333, 0.1252], ["N", 1.0, 0.3333, 0.1252], ["Ga", 0.1667, 0.6667, 0.1672], ["Ga", 0.3333, 1.0, 0.1672], ["Ga", 0.1667, 0.1667, 0.1672], ["Ga", 0.3333, 0.5, 0.1672], ["Ga", 0.5, 0.8333, 0.1672], ["Ga", 0.5, 0.3333, 0.1672], ["Ga", 0.6667, 0.6667, 0.1672], ["Ga", 0.8333, 1.0, 0.1672], ["Ga", 0.6667, 0.1667, 0.1672], ["Ga", 0.8333, 0.5, 0.1672], ["Ga", 0.0, 0.8333, 0.1672], ["Ga", 1.0, 0.3333, 0.1672], ["N", 0.0, 0.5, 0.181], ["N", 0.1667, 0.8333, 0.181], ["N", 0.0, 0.0, 0.181], ["N", 0.1667, 0.3333, 0.181], ["N", 0.3333, 0.6667, 0.181], ["N", 0.3333, 0.1667, 0.181], ["N", 0.5, 0.5, 0.181], ["N", 0.6667, 0.8333, 0.181], ["N", 0.5, 0.0, 0.181], ["N", 0.6667, 0.3333, 0.181], ["N", 0.8333, 0.6667, 0.181], ["N", 0.8333, 0.1667, 0.181], ["Ga", 0.0, 0.5, 0.223], ["Ga", 0.1667, 0.8333, 0.223], ["Ga", 0.0, 0.0, 0.223], ["Ga", 0.1667, 0.3333, 0.223], ["Ga", 0.3333, 0.6667, 0.223], ["Ga", 0.3333, 0.1667, 0.223], ["Ga", 0.5, 0.5, 0.223], ["Ga", 0.6667, 0.8333, 0.223], ["Ga", 0.5, 0.0, 0.223], ["Ga", 0.6667, 0.3333, 0.223], ["Ga", 0.8333, 0.6667, 0.223], ["Ga", 0.8333, 0.1667, 0.223], ["N", 0.1667, 0.6667, 0.2367], ["N", 0.3333, 1.0, 0.2367], ["N", 0.1667, 0.1667, 0.2367], ["N", 0.3333, 0.5, 0.2367], ["N", 0.5, 0.8333, 0.2367], ["N", 0.5, 0.3333, 0.2367], ["N", 0.6667, 0.6667, 0.2367], ["N", 0.8333, 1.0, 0.2367], ["N", 0.6667, 0.1667, 0.2367], ["N", 0.8333, 0.5, 0.2367], ["N", 0.0, 0.8333, 0.2367], ["N", 1.0, 0.3333, 0.2367], ["H", 0.3333, 1.0, 0.2586], ["H", 0.1667, 0.1667, 0.2586], ["H", 0.3333, 0.5, 0.2586], ["H", 0.5, 0.8333, 0.2586], ["H", 0.6667, 0.6667, 0.2586], ["H", 0.6667, 0.1667, 0.2586], ["H", 0.8333, 0.5, 0.2586], ["H", 0.0, 0.8333, 0.2586], ["H", 1.0, 0.3333, 0.2586], ["Ta", 0.0883, 0.2335, 0.6805], ["O", 0.1532, 0.115, 0.6917], ["O", 0.4808, 0.4759, 0.9572], ["O", 0.8375, 0.7075, 0.9623], ["O", 0.8423, 0.1907, 0.9625], ["O", 0.4963, 0.2955, 0.9134], ["O", 0.3822, 0.0013, 0.7871], ["Ta", 0.1998, 0.2513, 0.8749], ["O", 0.9763, 0.7944, 0.6861], ["Ta", 0.268, 0.785, 0.7056], ["Ta", 0.5499, 0.2932, 0.8576], ["O", 0.7994, 0.0062, 0.9153], ["O", 0.7345, 0.0202, 0.8589], ["O", 0.9781, 0.6696, 0.8617], ["O", 0.3384, 0.2119, 0.8592], ["O", 0.9423, 0.3033, 0.9146], ["O", 0.6385, 0.8257, 0.6412], ["O", 0.3324, 0.4165, 0.898], ["O", 0.3751, 0.7251, 0.7336], ["Ta", 0.5308, 0.7023, 0.7364], ["O", 0.7831, 0.7747, 0.8542], ["O", 0.9734, 0.5902, 0.7737], ["O", 0.9514, 0.4423, 0.8202], ["O", 0.1019, 0.6453, 0.6916], ["Ta", 0.8224, 0.4995, 0.8035], ["O", 0.3442, 0.6972, 0.9597], ["O", 0.8215, 0.1594, 0.6401], ["Ta", 0.6664, 0.1536, 0.6556], ["O", 0.1311, 0.3075, 0.6438], ["O", 0.4792, 0.9927, 0.962], ["O", 0.8784, 0.1336, 0.7575], ["O", 0.2079, 0.6222, 0.8464], ["O", 0.6531, 0.6552, 0.9145], ["O", 0.8375, 0.659, 0.6393], ["O", 0.4859, 0.2137, 0.8175], ["O", 0.0422, 0.0758, 0.8571], ["O", 0.7482, 0.477, 0.6837], ["O", 0.9109, 0.8117, 0.9065], ["O", 0.4478, 0.3321, 0.7009], ["Ta", 0.1222, 0.9464, 0.6692], ["O", 0.5248, 0.6369, 0.6973], ["O", 0.4223, 0.2414, 0.7541], ["O", 0.1885, 0.8289, 0.9608], ["O", 0.4214, 0.5034, 0.749], ["Ta", 0.1225, 0.4545, 0.8196], ["O", 0.9514, 0.9307, 0.76], ["O", 0.2198, 0.5951, 0.7905], ["O", 0.3527, 0.1651, 0.9639], ["O", 0.9564, 0.0016, 0.9587], ["Ta", 0.5213, 0.1791, 0.7745], ["Ta", 0.7805, 0.7835, 0.7738], ["O", 0.222, 0.377, 0.7033], ["Zr", 0.8027, 0.6389, 0.884], ["Ta", 0.3357, 0.3344, 0.7305], ["O", 0.6628, 0.3166, 0.9613], ["Ta", 0.4773, 0.1513, 0.9399], ["O", 0.6618, 0.8216, 0.9611], ["O", 0.2684, 0.9236, 0.8566], ["O", 0.5125, 0.5279, 0.6429], ["O", 0.6666, 0.9053, 0.7227], ["Ta", 0.7539, 0.0932, 0.727], ["O", 0.6093, 0.784, 0.775], ["O", 0.2756, 0.9484, 0.6924], ["Ta", 0.1586, 0.7219, 0.7781], ["O", 0.1553, 0.0915, 0.8027], ["O", 0.6974, 0.3601, 0.7809], ["O", 0.7948, 0.6557, 0.7992], ["O", 0.7127, 0.684, 0.741], ["O", 0.1638, 0.2069, 0.7489], ["O", 0.9152, 0.1746, 0.6993], ["O", 0.5027, 0.8799, 0.9065], ["O", 0.5914, 0.4712, 0.8765], ["O", 0.0303, 0.0119, 0.6431], ["Ta", 0.1658, 0.7372, 0.8676], ["O", 0.3804, 0.2201, 0.6433], ["O", 0.327, 0.6232, 0.6385], ["O", 0.963, 0.4853, 0.9617], ["O", 0.2021, 0.8122, 0.7433], ["O", 0.6645, 0.173, 0.9216], ["Ta", 0.9809, 0.18, 0.938], ["O", 0.622, 0.1234, 0.7505], ["Ta", 0.8053, 0.8226, 0.9389], ["O", 0.0756, 0.2936, 0.7977], ["O", 0.3591, 0.0056, 0.9167], ["O", 0.8597, 0.9677, 0.8064], ["O", 0.1597, 0.3639, 0.8517], ["O", 0.1586, 0.8502, 0.6403], ["O", 0.6582, 0.3088, 0.6397], ["Ta", 0.3229, 0.8267, 0.9376], ["O", 0.6637, 0.145, 0.695], ["O", 0.5974, 0.1677, 0.8702], ["O", 0.4182, 0.8027, 0.6814], ["O", 0.1397, 0.8206, 0.8075], ["O", 0.1278, 0.2979, 0.9614], ["Ta", 0.8318, 0.3665, 0.9355], ["O", 0.8165, 0.4874, 0.9099], ["O", 0.9698, 0.506, 0.6425], ["O", 0.2026, 0.7169, 0.9057], ["Ta", 0.9175, 0.6045, 0.6681], ["Zr", 0.2771, 0.0311, 0.8207], ["Ta", 0.8563, 0.9594, 0.8463], ["O", 0.5122, 0.0073, 0.6394], ["Ta", 0.0317, 0.1171, 0.7776], ["O", 0.7192, 0.4286, 0.838], ["Zr", 0.5399, 0.3838, 0.6637], ["Ta", 0.4845, 0.6975, 0.6616], ["O", 0.1044, 0.1727, 0.9086], ["Ta", 0.6606, 0.0346, 0.8966], ["Ta", 0.4978, 0.4674, 0.9177]]}, "structure_after_r2scan": {"lattice_angstrom": [[9.567, 5.524, 0.0], [-9.567, 5.524, 0.0], [0.0, 0.0, 46.588]], "sites_fractional": [["Ga", 0.0002, 0.5026, 0.6033], ["Ga", 0.17, 0.8384, 0.6012], ["Ga", 0.0098, 0.0054, 0.6062], ["Ga", 0.1672, 0.3343, 0.6041], ["Ga", 0.3325, 0.6635, 0.6005], ["Ga", 0.3429, 0.176, 0.6051], ["Ga", 0.5024, 0.5057, 0.6015], ["Ga", 0.6696, 0.8367, 0.602], ["Ga", 0.4994, 0.998, 0.6001], ["Ga", 0.6704, 0.3344, 0.5991], ["Ga", 0.8363, 0.6696, 0.6012], ["Ga", 0.8401, 0.1691, 0.6002], ["N", 0.1675, 0.6691, 0.5889], ["N", 0.3373, 0.0071, 0.5887], ["N", 0.1723, 0.1695, 0.5902], ["N", 0.3323, 0.4956, 0.5878], ["N", 0.5007, 0.8324, 0.5877], ["N", 0.5057, 0.3399, 0.5882], ["N", 0.6699, 0.671, 0.5882], ["N", 0.8412, 0.0011, 0.5898], ["N", 0.6699, 0.1662, 0.5874], ["N", 0.8355, 0.502, 0.5876], ["N", 0.0027, 0.8393, 0.5889], ["N", 0.004, 0.3386, 0.5887], ["Ga", 0.1663, 0.6668, 0.5467], ["Ga", 0.3337, 0.0019, 0.5467], ["Ga", 0.1674, 0.1668, 0.5479], ["Ga", 0.3326, 0.4982, 0.5464], ["Ga", 0.5002, 0.833, 0.5461], ["Ga", 0.4997, 0.3338, 0.5465], ["Ga", 0.667, 0.667, 0.5465], ["Ga", 0.8353, 0.9995, 0.5471], ["Ga", 0.6671, 0.1665, 0.5458], ["Ga", 0.8342, 0.5007, 0.5461], ["Ga", 0.0002, 0.8352, 0.5469], ["Ga", 0.0016, 0.335, 0.5468], ["N", 0.0, 0.5, 0.5328], ["N", 0.1667, 0.8333, 0.5328], ["N", 0.0, 0.0, 0.5328], ["N", 0.1667, 0.3333, 0.5328], ["N", 0.3333, 0.6667, 0.5328], ["N", 0.3333, 0.1667, 0.5328], ["N", 0.5, 0.5, 0.5328], ["N", 0.6667, 0.8333, 0.5328], ["N", 0.5, 0.0, 0.5328], ["N", 0.6667, 0.3333, 0.5328], ["N", 0.8333, 0.6667, 0.5328], ["N", 0.8333, 0.1667, 0.5328], ["Ga", 0.0, 0.5, 0.4908], ["Ga", 0.1667, 0.8333, 0.4908], ["Ga", 0.0, 0.0, 0.4908], ["Ga", 0.1667, 0.3333, 0.4908], ["Ga", 0.3333, 0.6667, 0.4908], ["Ga", 0.3333, 0.1667, 0.4908], ["Ga", 0.5, 0.5, 0.4908], ["Ga", 0.6667, 0.8333, 0.4908], ["Ga", 0.5, 0.0, 0.4908], ["Ga", 0.6667, 0.3333, 0.4908], ["Ga", 0.8333, 0.6667, 0.4908], ["Ga", 0.8333, 0.1667, 0.4908], ["N", 0.1667, 0.6667, 0.477], ["N", 0.3333, 1.0, 0.477], ["N", 0.1667, 0.1667, 0.477], ["N", 0.3333, 0.5, 0.477], ["N", 0.5, 0.8333, 0.477], ["N", 0.5, 0.3333, 0.477], ["N", 0.6667, 0.6667, 0.477], ["N", 0.8333, 1.0, 0.477], ["N", 0.6667, 0.1667, 0.477], ["N", 0.8333, 0.5, 0.477], ["N", 0.0, 0.8333, 0.477], ["N", 1.0, 0.3333, 0.477], ["Ga", 0.1667, 0.6667, 0.435], ["Ga", 0.3333, 1.0, 0.435], ["Ga", 0.1667, 0.1667, 0.435], ["Ga", 0.3333, 0.5, 0.435], ["Ga", 0.5, 0.8333, 0.435], ["Ga", 0.5, 0.3333, 0.435], ["Ga", 0.6667, 0.6667, 0.435], ["Ga", 0.8333, 1.0, 0.435], ["Ga", 0.6667, 0.1667, 0.435], ["Ga", 0.8333, 0.5, 0.435], ["Ga", 0.0, 0.8333, 0.435], ["Ga", 1.0, 0.3333, 0.435], ["N", 0.0, 0.5, 0.4213], ["N", 0.1667, 0.8333, 0.4213], ["N", 0.0, 0.0, 0.4213], ["N", 0.1667, 0.3333, 0.4213], ["N", 0.3333, 0.6667, 0.4213], ["N", 0.3333, 0.1667, 0.4213], ["N", 0.5, 0.5, 0.4213], ["N", 0.6667, 0.8333, 0.4213], ["N", 0.5, 0.0, 0.4213], ["N", 0.6667, 0.3333, 0.4213], ["N", 0.8333, 0.6667, 0.4213], ["N", 0.8333, 0.1667, 0.4213], ["Ga", 0.0, 0.5, 0.3793], ["Ga", 0.1667, 0.8333, 0.3793], ["Ga", 0.0, 0.0, 0.3793], ["Ga", 0.1667, 0.3333, 0.3793], ["Ga", 0.3333, 0.6667, 0.3793], ["Ga", 0.3333, 0.1667, 0.3793], ["Ga", 0.5, 0.5, 0.3793], ["Ga", 0.6667, 0.8333, 0.3793], ["Ga", 0.5, 0.0, 0.3793], ["Ga", 0.6667, 0.3333, 0.3793], ["Ga", 0.8333, 0.6667, 0.3793], ["Ga", 0.8333, 0.1667, 0.3793], ["N", 0.1667, 0.6667, 0.3655], ["N", 0.3333, 1.0, 0.3655], ["N", 0.1667, 0.1667, 0.3655], ["N", 0.3333, 0.5, 0.3655], ["N", 0.5, 0.8333, 0.3655], ["N", 0.5, 0.3333, 0.3655], ["N", 0.6667, 0.6667, 0.3655], ["N", 0.8333, 1.0, 0.3655], ["N", 0.6667, 0.1667, 0.3655], ["N", 0.8333, 0.5, 0.3655], ["N", 0.0, 0.8333, 0.3655], ["N", 1.0, 0.3333, 0.3655], ["H", 0.3333, 1.0, 0.3436], ["H", 0.1667, 0.1667, 0.3436], ["H", 0.3333, 0.5, 0.3436], ["H", 0.5, 0.8333, 0.3436], ["H", 0.6667, 0.6667, 0.3436], ["H", 0.6667, 0.1667, 0.3436], ["H", 0.8333, 0.5, 0.3436], ["H", 0.0, 0.8333, 0.3436], ["H", 1.0, 0.3333, 0.3436], ["Ga", 0.9964, 0.4975, 0.0005], ["Ga", 0.1654, 0.8306, 0.9998], ["Ga", 0.994, 0.9975, 0.9992], ["Ga", 0.1614, 0.3296, 0.9999], ["Ga", 0.3318, 0.6655, 0.9987], ["Ga", 0.3311, 0.1637, 0.0021], ["Ga", 0.4966, 0.4946, 0.9968], ["Ga", 0.6611, 0.8289, 0.9999], ["Ga", 0.4963, 0.9954, 0.0016], ["Ga", 0.6641, 0.3313, 0.0009], ["Ga", 0.8303, 0.6664, 0.0008], ["Ga", 0.83, 0.1658, 0.0017], ["N", 0.1642, 0.6631, 0.0134], ["N", 0.3298, 0.996, 0.0148], ["N", 0.1622, 0.1625, 0.0134], ["N", 0.3314, 0.4972, 0.0116], ["N", 0.4968, 0.8296, 0.0142], ["N", 0.4985, 0.3335, 0.0139], ["N", 0.6598, 0.6604, 0.0134], ["N", 0.829, 0.997, 0.014], ["N", 0.6626, 0.1639, 0.0145], ["N", 0.83, 0.4998, 0.0139], ["N", 0.0001, 0.8343, 0.0132], ["N", 0.9984, 0.333, 0.0147], ["Ga", 0.1667, 0.6663, 0.0553], ["Ga", 0.3327, 0.9991, 0.0561], ["Ga", 0.1655, 0.1659, 0.0555], ["Ga", 0.3338, 0.5, 0.0546], ["Ga", 0.4997, 0.8326, 0.0557], ["Ga", 0.5004, 0.3346, 0.0556], ["Ga", 0.665, 0.6652, 0.0552], ["Ga", 0.8327, 0.9993, 0.0556], ["Ga", 0.6661, 0.1663, 0.0561], ["Ga", 0.833, 0.5002, 0.0557], ["Ga", 0.0006, 0.8341, 0.0553], ["Ga", 0.0002, 0.3337, 0.056], ["N", 0.0, 0.5, 0.0695], ["N", 0.1667, 0.8333, 0.0695], ["N", 0.0, 0.0, 0.0695], ["N", 0.1667, 0.3333, 0.0695], ["N", 0.3333, 0.6667, 0.0695], ["N", 0.3333, 0.1667, 0.0695], ["N", 0.5, 0.5, 0.0695], ["N", 0.6667, 0.8333, 0.0695], ["N", 0.5, 0.0, 0.0695], ["N", 0.6667, 0.3333, 0.0695], ["N", 0.8333, 0.6667, 0.0695], ["N", 0.8333, 0.1667, 0.0695], ["Ga", 0.0, 0.5, 0.1115], ["Ga", 0.1667, 0.8333, 0.1115], ["Ga", 0.0, 0.0, 0.1115], ["Ga", 0.1667, 0.3333, 0.1115], ["Ga", 0.3333, 0.6667, 0.1115], ["Ga", 0.3333, 0.1667, 0.1115], ["Ga", 0.5, 0.5, 0.1115], ["Ga", 0.6667, 0.8333, 0.1115], ["Ga", 0.5, 0.0, 0.1115], ["Ga", 0.6667, 0.3333, 0.1115], ["Ga", 0.8333, 0.6667, 0.1115], ["Ga", 0.8333, 0.1667, 0.1115], ["N", 0.1667, 0.6667, 0.1252], ["N", 0.3333, 1.0, 0.1252], ["N", 0.1667, 0.1667, 0.1252], ["N", 0.3333, 0.5, 0.1252], ["N", 0.5, 0.8333, 0.1252], ["N", 0.5, 0.3333, 0.1252], ["N", 0.6667, 0.6667, 0.1252], ["N", 0.8333, 1.0, 0.1252], ["N", 0.6667, 0.1667, 0.1252], ["N", 0.8333, 0.5, 0.1252], ["N", 0.0, 0.8333, 0.1252], ["N", 1.0, 0.3333, 0.1252], ["Ga", 0.1667, 0.6667, 0.1672], ["Ga", 0.3333, 1.0, 0.1672], ["Ga", 0.1667, 0.1667, 0.1672], ["Ga", 0.3333, 0.5, 0.1672], ["Ga", 0.5, 0.8333, 0.1672], ["Ga", 0.5, 0.3333, 0.1672], ["Ga", 0.6667, 0.6667, 0.1672], ["Ga", 0.8333, 1.0, 0.1672], ["Ga", 0.6667, 0.1667, 0.1672], ["Ga", 0.8333, 0.5, 0.1672], ["Ga", 0.0, 0.8333, 0.1672], ["Ga", 1.0, 0.3333, 0.1672], ["N", 0.0, 0.5, 0.181], ["N", 0.1667, 0.8333, 0.181], ["N", 0.0, 0.0, 0.181], ["N", 0.1667, 0.3333, 0.181], ["N", 0.3333, 0.6667, 0.181], ["N", 0.3333, 0.1667, 0.181], ["N", 0.5, 0.5, 0.181], ["N", 0.6667, 0.8333, 0.181], ["N", 0.5, 0.0, 0.181], ["N", 0.6667, 0.3333, 0.181], ["N", 0.8333, 0.6667, 0.181], ["N", 0.8333, 0.1667, 0.181], ["Ga", 0.0, 0.5, 0.223], ["Ga", 0.1667, 0.8333, 0.223], ["Ga", 0.0, 0.0, 0.223], ["Ga", 0.1667, 0.3333, 0.223], ["Ga", 0.3333, 0.6667, 0.223], ["Ga", 0.3333, 0.1667, 0.223], ["Ga", 0.5, 0.5, 0.223], ["Ga", 0.6667, 0.8333, 0.223], ["Ga", 0.5, 0.0, 0.223], ["Ga", 0.6667, 0.3333, 0.223], ["Ga", 0.8333, 0.6667, 0.223], ["Ga", 0.8333, 0.1667, 0.223], ["N", 0.1667, 0.6667, 0.2367], ["N", 0.3333, 1.0, 0.2367], ["N", 0.1667, 0.1667, 0.2367], ["N", 0.3333, 0.5, 0.2367], ["N", 0.5, 0.8333, 0.2367], ["N", 0.5, 0.3333, 0.2367], ["N", 0.6667, 0.6667, 0.2367], ["N", 0.8333, 1.0, 0.2367], ["N", 0.6667, 0.1667, 0.2367], ["N", 0.8333, 0.5, 0.2367], ["N", 0.0, 0.8333, 0.2367], ["N", 1.0, 0.3333, 0.2367], ["H", 0.3333, 1.0, 0.2586], ["H", 0.1667, 0.1667, 0.2586], ["H", 0.3333, 0.5, 0.2586], ["H", 0.5, 0.8333, 0.2586], ["H", 0.6667, 0.6667, 0.2586], ["H", 0.6667, 0.1667, 0.2586], ["H", 0.8333, 0.5, 0.2586], ["H", 0.0, 0.8333, 0.2586], ["H", 1.0, 0.3333, 0.2586], ["Ta", 0.0817, 0.1992, 0.676], ["O", 0.1769, 0.1097, 0.6947], ["O", 0.4843, 0.4666, 0.9565], ["O", 0.8374, 0.7028, 0.9622], ["O", 0.8415, 0.1852, 0.9626], ["O", 0.5004, 0.2844, 0.9111], ["O", 0.388, 0.984, 0.7884], ["Ta", 0.1976, 0.2328, 0.8754], ["O", 0.9906, 0.794, 0.6873], ["Ta", 0.2736, 0.7662, 0.7071], ["Ta", 0.5498, 0.2812, 0.8584], ["O", 0.7996, 0.9993, 0.9159], ["O", 0.7333, 0.0046, 0.8591], ["O", 0.9797, 0.6589, 0.8619], ["O", 0.3376, 0.196, 0.8595], ["O", 0.9428, 0.296, 0.9144], ["O", 0.6478, 0.8262, 0.6416], ["O", 0.3326, 0.4017, 0.8979], ["O", 0.3708, 0.6945, 0.7335], ["Ta", 0.5268, 0.6692, 0.7363], ["O", 0.7818, 0.7606, 0.8537], ["O", 0.9773, 0.578, 0.775], ["O", 0.9477, 0.4184, 0.8204], ["O", 0.1077, 0.6351, 0.6915], ["Ta", 0.8217, 0.4803, 0.8041], ["O", 0.3408, 0.6919, 0.9595], ["O", 0.8251, 0.1602, 0.64], ["Ta", 0.6705, 0.1522, 0.6561], ["O", 0.1279, 0.308, 0.6429], ["O", 0.478, 0.9866, 0.9619], ["O", 0.8806, 0.1113, 0.7562], ["O", 0.2047, 0.6007, 0.8464], ["O", 0.6536, 0.6473, 0.9143], ["O", 0.8464, 0.6647, 0.6401], ["O", 0.4869, 0.2005, 0.8181], ["O", 0.0402, 0.0602, 0.8572], ["O", 0.7564, 0.4761, 0.6834], ["O", 0.9101, 0.8066, 0.9062], ["O", 0.4595, 0.3122, 0.7003], ["Ta", 0.1441, 0.945, 0.6724], ["O", 0.5304, 0.6205, 0.6957], ["O", 0.4193, 0.2115, 0.7524], ["O", 0.186, 0.8242, 0.9605], ["O", 0.414, 0.4699, 0.7451], ["Ta", 0.1196, 0.4319, 0.8201], ["O", 0.9493, 0.9069, 0.7602], ["O", 0.2181, 0.569, 0.7905], ["O", 0.3569, 0.1628, 0.9635], ["O", 0.9547, 0.995, 0.9589], ["Ta", 0.5227, 0.1603, 0.774], ["Ta", 0.7777, 0.7623, 0.7739], ["O", 0.217, 0.3476, 0.7], ["Zr", 0.8055, 0.6319, 0.8841], ["Ta", 0.3222, 0.2977, 0.7263], ["O", 0.6624, 0.3096, 0.9612], ["Ta", 0.4786, 0.1442, 0.9396], ["O", 0.66, 0.8152, 0.961], ["O", 0.278, 0.9121, 0.8577], ["O", 0.5169, 0.5268, 0.6418], ["O", 0.6632, 0.8826, 0.7233], ["Ta", 0.7545, 0.0706, 0.7265], ["O", 0.5998, 0.7523, 0.7746], ["O", 0.2876, 0.9358, 0.6943], ["Ta", 0.1639, 0.7026, 0.7794], ["O", 0.1509, 0.062, 0.803], ["O", 0.6982, 0.3421, 0.7811], ["O", 0.7916, 0.6356, 0.7993], ["O", 0.7112, 0.6612, 0.7408], ["O", 0.1643, 0.1858, 0.7503], ["O", 0.916, 0.1402, 0.697], ["O", 0.503, 0.8735, 0.9065], ["O", 0.5935, 0.4651, 0.8757], ["O", 0.0467, 0.0313, 0.6475], ["Ta", 0.1677, 0.7231, 0.8665], ["O", 0.3835, 0.221, 0.6434], ["O", 0.3362, 0.6266, 0.6385], ["O", 0.9626, 0.4797, 0.9617], ["O", 0.2088, 0.795, 0.7444], ["O", 0.6651, 0.1642, 0.9218], ["Ta", 0.9799, 0.1727, 0.9381], ["O", 0.6249, 0.1026, 0.7506], ["Ta", 0.8034, 0.8158, 0.9387], ["O", 0.0679, 0.2651, 0.7993], ["O", 0.3559, 0.9987, 0.9166], ["O", 0.8539, 0.9478, 0.8058], ["O", 0.1575, 0.3452, 0.8525], ["O", 0.1685, 0.8602, 0.64], ["O", 0.6598, 0.3069, 0.64], ["Ta", 0.3188, 0.8202, 0.9372], ["O", 0.6739, 0.1385, 0.6951], ["O", 0.5997, 0.1556, 0.8701], ["O", 0.4276, 0.7951, 0.6828], ["O", 0.1513, 0.7971, 0.8105], ["O", 0.1265, 0.2923, 0.9614], ["Ta", 0.8321, 0.3584, 0.9357], ["O", 0.8136, 0.478, 0.9103], ["O", 0.9743, 0.5076, 0.6419], ["O", 0.2026, 0.7087, 0.9051], ["Ta", 0.925, 0.6042, 0.6683], ["Zr", 0.2837, 0.016, 0.8216], ["Ta", 0.8544, 0.9447, 0.846], ["O", 0.5168, 0.0051, 0.6398], ["Ta", 0.0304, 0.0938, 0.7784], ["O", 0.7208, 0.4141, 0.8386], ["Zr", 0.5462, 0.3854, 0.6639], ["Ta", 0.4937, 0.6938, 0.6615], ["O", 0.1019, 0.1593, 0.9093], ["Ta", 0.6608, 0.0269, 0.8964], ["Ta", 0.5002, 0.4572, 0.9168]]}, "definitions": "The barrier for holes is the channel's valence edge less the insulator's, and that for electrons is the insulator's conduction edge less the channel's. By our own rule, the glass's valence edge passes over one filled level for every 20 anions, which in oxides usually puts it 0.2 to 0.7 eV under the highest, and with nitrogen can put it further. Its conduction edge passes over up to as many empty levels that are spread over fewer than ten atoms.", "run_times": ["r²SCAN and HSE06 on the channel's crystal (4 atoms): 11 s on 16 vCPUs (Intel Xeon).", "melt, quench and vibrations of the glass with PET-MAD, 6 runs (100 atoms): 765 to 1,054 s each on 4 vCPUs (Intel Xeon).", "r²SCAN relaxation of the glass in the DFT code, 6 runs (100 atoms): 142 to 385 s each on 16 vCPUs (AMD EPYC, Intel Xeon).", "levels of the glass in the DFT code, once with HSE06 and twice with dielectric-dependent PBE0, 6 runs (100 atoms): 244 to 753 s each on 16 vCPUs (AMD EPYC, Intel Xeon).", "melt and quench of the insulator on the channel with PET-MAD, 10 runs (277 atoms): 1,345 to 6,900 s each on 16 vCPUs (AMD EPYC).", "r²SCAN relaxation of the stack in the DFT code, 10 runs (367 atoms): 355 to 1,098 s each on 16 vCPUs (AMD EPYC, Intel Xeon)."]}